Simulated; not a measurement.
{"material": "amorphous Si₆₅Zn₃₅ oxide", "nominal_atomic_percent": {"O": 62.26, "Si": 24.53, "Zn": 13.21}, "how_its_cells_were_made": "The learned potential PET-MAD-S 1.6 cooled 6 melts of about 98 atoms (starting temperature 3700 to 4300 K) at 81 to 95 K/ps, with its pressure corrected to DFT's, to 45% of their starting temperature, and then to 300 K in a few ps. VASP, in r²SCAN+rVV10 without spin, then relaxed each glass's atoms and volume at 0 K. Springs kept the hot anions from pairing. So fast a quench leaves more disorder than a real glass has, and the composition may really crystallise or unmix.", "cells": 6, "density": {"method": "The volume that VASP's r²SCAN+rVV10 gave after the learned potential's quench.", "known_error": "It was 4% from the measured density (root mean square) in 45 oxide glasses and dense films.", "g_per_cm3": 3.03}, "thermal_conductivity": {"method": "Calculated by the harmonic theory of Allen and Feldman, in r²SCAN+rVV10 without spin, by our plane-wave PAW DFT code. That relaxed each cell's atoms again at its volume, to 0.003 eV/Å, and found its force constants by perturbation theory, at 500 eV and Γ. They were interpolated to 4×4×4 wavevectors, with the long-ranged forces of the Born charges. A mode's diffusivity sums its couplings to the others by the heat flux, and we gave that sum's delta function a Gaussian's standard deviation of 1.3 to 1.4 meV, which is four spacings of the lower half of the modes. The modes have Bose–Einstein statistics, and the structure is frozen at every temperature. Anharmonicity, the long free paths of sound waves, any electrons' heat and a film's interfaces are left out.", "known_error": "It usually reads low, and it failed its check on films. For about 55 bulk oxide glasses at room temperature, it gave a median 0.8 of the measured value, and 0.65 to 1.1 for eight in ten. About a quarter of those were measured as diffusivities, which we multiplied by our own heat capacities. For 19 oxide and nitride films the median was 0.8 too, but that range was 0.5 to 1.6, and it predicted the changes between one laboratory's films no better than assuming none. In–Zn and In–Ga–Zn oxides read 0.45 to 0.75, and no oxide of Hf or Zr could be checked. Other temperatures are nearly unchecked, and the cold values can be much lower still, as Si₃N₄'s was at 100 K.", "numerical_tests": "In tests on three to fourteen oxide cells each, other k-points, a higher cutoff or HSE06 moved the value at 300 K by under 2%. Twice the atoms moved Al₂O₃'s by 2%, and SiO₂'s by −1 ± 8%. VASP's force constants, with our own sum, agreed within 3% in two cells.", "at_300_k_w_per_m_k": 0.732, "its_standard_error_over_the_cells": 0.02, "by_cell_at_300_k_w_per_m_k": {"1": 0.742, "2": 0.805, "3": 0.722, "4": 0.721, "5": 0.7, "6": 0.702}, "thermal_diffusivity_at_300_k_mm2_per_s": 0.382, "by_temperature_w_per_m_k": {"100 K": 0.403, "150 K": 0.533, "200 K": 0.622, "250 K": 0.685, "300 K": 0.732, "400 K": 0.797, "500 K": 0.838, "600 K": 0.865}}, "minimum_thermal_conductivity": {"method": "Cahill and Pohl's formula, for comparison, with the speeds of sound from Voigt's averages of VASP's r²SCAN+rVV10 elastic constants. For those a learned potential proposed how the ions follow a strain.", "known_error": "For about 75 oxides and nitrides, the value at 300 K was a median 1.0 times the measured one, and 0.7 to 1.6 for eight in ten. Such cells' Young's moduli average about a fifth under the measured ones, so the speeds are probably a tenth low.", "longitudinal_and_transverse_speeds_km_per_s": [4.95, 2.92], "at_300_k_w_per_m_k": 0.93, "at_high_temperature_w_per_m_k": 1.0}, "thermodynamics": {"method": "Our harmonic sums over the same r²SCAN+rVV10 modes of our DFT code, at constant volume.", "known_error": "They weren't checked against measurements. They leave out anharmonicity, expansion, the glass transition and the configurational entropy.", "heat_capacity_j_per_g_k": {"100 K": 0.261, "150 K": 0.384, "200 K": 0.484, "250 K": 0.566, "300 K": 0.632, "400 K": 0.732, "500 K": 0.798, "600 K": 0.842}, "vibrational_entropy_at_300_k_j_per_k_and_mole_of_atoms": 17.1, "zero_point_energy_mev_per_atom": 92.1}, "vibrations": {"method": "Our sums over the same harmonic r²SCAN+rVV10 modes and Allen–Feldman diffusivities of our DFT code, with the cells pooled. A participation ratio is 1 where all atoms share a mode's energy equally.", "known_error": "They weren't checked against measurements. In four cells of various glasses, VASP's wavenumbers agreed within about 5 cm⁻¹ (root mean square). So small a cell describes the lowest band poorly, and overstates a localised mode's participation ratio.", "columns": ["per cent of the modes", "their mean diffusivity in mm²/s", "per cent of the conductivity at 300 K", "their mean participation ratio at Γ", "per cent of the infrared intensity at Γ, by the Born charges of every cell"], "by_wavenumber_per_cm": {"0 to 100": [9.3, 0.635, 23.6, 0.26, 0.5], "100 to 200": [15.1, 0.518, 30.3, 0.37, 1.7], "200 to 300": [12.2, 0.387, 17.0, 0.43, 2.3], "300 to 400": [11.9, 0.307, 11.8, 0.44, 4.2], "400 to 500": [11.8, 0.26, 8.6, 0.38, 10.4], "500 to 600": [7.2, 0.195, 3.4, 0.26, 5.9], "600 to 700": [4.6, 0.178, 1.6, 0.28, 2.9], "700 to 800": [5.0, 0.188, 1.4, 0.24, 4.2], "800 to 900": [3.9, 0.08, 0.4, 0.11, 6.6], "900 to 1000": [5.5, 0.103, 0.5, 0.1, 18.6], "1000 to 1100": [7.4, 0.176, 0.9, 0.17, 27.1], "1100 to 1200": [5.1, 0.247, 0.6, 0.14, 12.4], "1200 to 1300": [1.1, 0.161, 0.1, 0.05, 3.1]}}, "dielectric_response": {"method": "Perturbation theory in r²SCAN+rVV10 by our DFT code, on a shifted 2×2×2 mesh, with the ions' part from the harmonic modes at Γ. One soft mode can dominate that part in a cell, so these are medians over every cell.", "known_error": "These weren't themselves checked against measurements. In 356 oxide cells both constants were a median 2% above those of a method in VASP, whose static constant erred by about 25% against measured oxides. That one was 1.6 to 1.8 times too high for five of nine films with much La or Zr, and only 0.4 to 0.6 of the four highest measured constants, those of Nb₂O₅, SrTa₂O₆, LaLuO₃ and a bismuth borate.", "electronic_dielectric_constant": 2.53, "static_dielectric_constant": 5.97, "mean_born_charges_e": {"O": -1.69, "Si": 3.21, "Zn": 1.99}}, "run_times": ["r²SCAN+rVV10 relaxation, perturbation theory with a field and Allen–Feldman sums in our DFT code, 6 runs (98 to 101 atoms): 439 to 547 s each on 16 vCPUs (AMD EPYC)."]}